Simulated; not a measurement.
{"formula": "Ca6Ag3Si5", "space_group": "Cm", "property": "electric field gradients and quadrupole couplings", "method": {"name": "r²SCAN", "program": "dft", "known_error": "In our tests on 74 crystals, 83 quadrupole couplings of various elements lay typically 10% from the measured ones, and within 25% four times in five, though small ones can be far off."}, "notes": ["The gradients are for atoms at rest. Vzz is the tensor's principal value of largest size. A coupling is the size of eQVzz/h, for the isotope's tabulated quadrupole moment Q (Stone, IAEA, INDC(NDS)-0833, 2021). A site's number counts its element's sites in the structure's order."], "caution": "Some of these results are doubtful; see the notes after them.", "structure": {"cell": {"a": 10.781, "b": 4.512, "c": 14.146, "beta": 110.39}, "sites": [["Ca", "2a", 0, 0, 0], ["Ca", "2a", 0.0672, 0, 0.5429], ["Ca", "2a", 0.1394, 0, 0.3016], ["Ca", "2a", 0.209, 0, 0.8484], ["Ca", "2a", 0.3464, 0, 0.1495], ["Ca", "2a", 0.8632, 0, 0.6995], ["Ag", "2a", 0.3718, 0, 0.5327], ["Ag", "2a", 0.7165, 0, 0.4635], ["Ag", "2a", 0.8524, 0, 0.3117], ["Si", "2a", 0.4641, 0, 0.3799], ["Si", "2a", 0.5071, 0, 0.8506], ["Si", "2a", 0.5708, 0, 0.7028], ["Si", "2a", 0.6372, 0, 0.1469], ["Si", "2a", 0.704, 0, 0.9998]], "relaxed_in": "r²SCAN", "starting_structure": "a guess, made by putting other elements into another crystal's structure, and relaxing or resizing it with learned potentials"}, "values": {"sites": {"Ca1": {"Vzz_1e21_V_per_m2": -0.84, "asymmetry": 0.47, "Vzz_axis": "at 52° to its shortest bond (to Si)", "isotope": "43Ca", "quadrupole_coupling_size_MHz": 0.825, "highest_NQR_line_MHz": 0.173}, "Ca2": {"Vzz_1e21_V_per_m2": 1.02, "asymmetry": 0.52, "Vzz_axis": "at 60° to its shortest bond (to Ag)", "isotope": "43Ca", "quadrupole_coupling_size_MHz": 1.0, "highest_NQR_line_MHz": 0.209}, "Ca3": {"Vzz_1e21_V_per_m2": 0.97, "asymmetry": 0.41, "Vzz_axis": "at 59° to its shortest bond (to Ag)", "isotope": "43Ca", "quadrupole_coupling_size_MHz": 0.957, "highest_NQR_line_MHz": 0.202}, "Ca4": {"Vzz_1e21_V_per_m2": 0.59, "asymmetry": 0.9, "Vzz_axis": "along a (towards a neighbouring Si)", "isotope": "43Ca", "quadrupole_coupling_size_MHz": 0.586, "highest_NQR_line_MHz": 0.115}, "Ca5": {"Vzz_1e21_V_per_m2": -1.51, "asymmetry": 0.81, "Vzz_axis": "towards a neighbouring Si", "isotope": "43Ca", "quadrupole_coupling_size_MHz": 1.49, "highest_NQR_line_MHz": 0.297}, "Ca6": {"Vzz_1e21_V_per_m2": 0.78, "asymmetry": 0.41, "Vzz_axis": "along b", "isotope": "43Ca", "quadrupole_coupling_size_MHz": 0.768, "highest_NQR_line_MHz": 0.162}, "Ag1": {"Vzz_1e21_V_per_m2": 6.28, "asymmetry": 0.53}, "Ag2": {"Vzz_1e21_V_per_m2": 10.6, "asymmetry": 0.99}, "Ag3": {"Vzz_1e21_V_per_m2": 15.4, "asymmetry": 0.31}, "Si1": {"Vzz_1e21_V_per_m2": 2.1, "asymmetry": 0.35}, "Si2": {"Vzz_1e21_V_per_m2": 2.14, "asymmetry": 0.59}, "Si3": {"Vzz_1e21_V_per_m2": -2.4, "asymmetry": 0.74}, "Si4": {"Vzz_1e21_V_per_m2": 2.34, "asymmetry": 0.82}, "Si5": {"Vzz_1e21_V_per_m2": 2.2, "asymmetry": 0.42}}}, "ground_state": {"method": "r²SCAN", "program": "dft", "energy_above_hull_meV_per_atom": 3, "magnetic_order": "none"}, "notes_on_the_results": {"notes": ["At Ag1, Ag2, Ag3, Si1, Si2, Si3, Si4 and Si5, a coarser mesh of k-points may change the gradient by up to a quarter, or by 0.04 × 10²¹ V/m² where it is small.", "Where the asymmetry is near 1, Vzz's sign and axis say little."]}, "run_times": {"this_property": ["r²SCAN single point with electric field gradients, 2 runs (14 atoms): 18 s (288 k-points) and 44 s (735 k-points) on 16 vCPUs (AMD EPYC)."]}}